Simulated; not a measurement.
{"formula": "NaBrF6", "space_group": "C2/m", "property": "relaxed structure and formation energy", "method": {"name": "r²SCAN+rVV10", "program": "dft", "known_error": "On layered crystals in our tests, it missed measured formation enthalpies by 0.08 eV per atom and volumes by 1.9% on average; but in 131 F-rich crystals, r²SCAN+rVV10, mostly without a U, made every volume smaller than the measured one, by 6% on average. Its competing phases and elements may have used any of our builds. Put on one zero, their energies agreed within 0.13 meV per atom in nine of ten, but about one magnetic run in fifty ended in another state."}, "notes": ["A learned potential took the relaxation's first steps, and DFT finished it. No distortion of lower symmetry was looked for, except any that an order of spins or orbitals brings, so the crystal may be unstable against one.", "The hull is built from a list of measured and predicted phases of these elements, in the same method. Most of those were relaxed by a learned potential and then loosely by DFT, which in a few left the potential's cell as it was.", "A label such as F1 counts that element's sites, in the structure's order.", "The formation energy is relative to bcc Na, solid Br₂ and F₂ molecules.", "The gap of a halide in r²SCAN+rVV10 is typically 25 to 35% too narrow, by our tests."], "structure": {"cell": {"a": 5.448, "b": 8.14, "c": 5.073, "beta": 101.65}, "sites": [["Na", "2a", 0, 0, 0], ["Br", "2d", 0, 0.5, 0.5], ["F", "4i", 0.2414, 0, 0.6918], ["F", "8j", 0.1752, 0.3415, 0.7358]], "relaxed_in": "r²SCAN+rVV10", "before_relaxation": {"source": "a calculated one from the Alexandria database", "space_group": "C2/m", "cell": {"a": 5.643, "b": 8.467, "c": 5.156, "beta": 101.65}, "sites": [["Na", "2a", 0, 0, 0], ["Br", "2d", 0, 0.5, 0.5], ["F", "4i", 0.2488, 0, 0.6939], ["F", "8j", 0.1731, 0.3458, 0.7328]]}}, "values": {"formation_energy_eV_per_atom": -1.52, "energy_above_hull_meV_per_atom": 19, "cohesive_energy_eV_per_atom": 2.51, "band_gap_eV": 4.04, "gap_is_direct": true, "least_direct_gap_eV": 4.04, "density_g_per_cm3": 3.27, "volume_Å3_per_atom": 13.77, "magnetic_order": "none", "dimensions_of_bonding": 2, "is_polar": false, "nearest_neighbours_Å": {"Br–F": 1.87, "Na–F": 2.24}, "neighbours": {"Na": "6 F (2 at 2.24 and 4 at 2.37 Å)", "Br": "6 F (2 at 1.87 and 4 at 1.88 Å) [BrF₆ octahedron, angles 87 to 93°]", "F1": "1 Br at 1.87 Å and 1 Na at 2.24 Å", "F2": "1 Br at 1.88 Å and 1 Na at 2.37 Å"}, "lowest_mixture_of_other_formulas": [{"formula": "BrF5", "space_group": "P-1", "share_of_atoms": 0.75, "formation_energy_eV_per_atom": -1.036, "structure_is_by_analogy": true}, {"formula": "NaF", "space_group": "Fm-3m", "share_of_atoms": 0.25, "formation_energy_eV_per_atom": -2.981, "structure_is_from": "the Materials Project"}], "energy_above_that_mixture_meV_per_atom": 2}, "notes_on_the_results": {"notes": ["Through its 6 F, Na shares edges with 2 Br, and corners with 2 Br. Through its 6 F, Br shares edges with 2 Na, and corners with 2 Na.", "The strongest bonds, judged by their lengths, form layers, and the shortest contact between those is F–F at 2.82 Å.", "The crystal lies 19 meV per atom above another structure of this formula, one from our own calculations in space group R-3. That structure has a formation energy of −1.540 eV per atom and 13.9 Å³ per atom, and is listed with 8 atoms in its primitive cell. On its own mesh of k-points, that structure's gap is 4.4 eV in r²SCAN+rVV10.", "No moments survive from a start with parallel spins.", "The band gap is direct, at a point near k = (0.63, 0, 0.24). Here k is in the reciprocal axes of the conventional cell."]}, "run_times": {"relaxation_and_ground_state": ["The learned potential PET-MAD, first guess at the structure, which DFT may not use (8 atoms): 14 s on 4 vCPUs (Intel Xeon).", "r²SCAN+rVV10 single point (8 atoms, 84 k-points, spin-polarised): 10 s on 4 vCPUs (AMD EPYC).", "r²SCAN+rVV10 relaxation (8 atoms, 84 k-points, 8 steps): 15 s on 4 vCPUs (AMD EPYC).", "r²SCAN+rVV10 relaxation (8 atoms, 336 k-points, 2 steps): 7 s on 16 vCPUs (AMD EPYC).", "r²SCAN+rVV10 single point with band energies (8 atoms, 84 k-points, bands at 160 k-points): 6 s on 16 vCPUs (AMD EPYC).", "r²SCAN+rVV10 single point with band energies, 2 runs (8 atoms, 84 k-points): 6 s (bands at 29 k-points) and 6 s (bands at 20 k-points) on 4 vCPUs (AMD EPYC).", "Together these used 6.9 vCPU-minutes."]}}